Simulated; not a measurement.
{"formula": "Na5RhO5", "space_group": "C2/m", "property": "magnetic ground state among collinear orders", "method": {"name": "r²SCAN", "program": "dft", "known_error": "On oxides and halides that come out as metals without a U in our tests, it told rightly whether a magnet has a net moment or is an antiferromagnet in 25 of 44, and gave moments to 32 of 38 that have no magnetic order. Its competing phases and elements may have used any of our builds. Put on one zero, their energies agreed within 0.13 meV per atom in nine of ten, but about one magnetic run in fifty ended in another state."}, "notes": ["The moments are spins alone, and a site's is that within a sphere whose radius is about 0.4 of its atom's shortest bond. That holds only a third to three quarters of a 4d or 5d ion's spin.", "A label such as O2 counts that element's sites, in the structure's order.", "Without a U, r²SCAN can turn an insulating oxide or halide with moments into a metal.", "r²SCAN can give a metal moments that are too large, or that the real one lacks, and can choose the wrong order."], "caution": "Some of these results are doubtful; see the notes after them.", "structure": {"cell": {"a": 10.434, "b": 4.446, "c": 6.306, "beta": 108.17}, "sites": [["Na", "2a", 0, 0, 0], ["Na", "4i", 0.3096, 0, 0.1804], ["Na", "4i", 0.3244, 0, 0.6452], ["Rh", "2c", 0, 0, 0.5], ["O", "2d", 0, 0.5, 0.5], ["O", "4i", 0.1322, 0, 0.3497], ["O", "4i", 0.1467, 0, 0.7987]], "relaxed_in": "r²SCAN", "starting_structure": "a calculated one from the Alexandria database"}, "values": {"magnetic_order": "antiferromagnetic", "kind_of_order_is_decided_in_this_method": true, "net_moment_μB_per_formula_unit": 0.0, "site_moments_μB": {"Rh": [1.2, -1.2], "O2": [0.27, -0.27], "O3": [0.1, -0.1]}, "list_of_orders": [{"order": "the ground state's order (spins opposed in none of the Rh–Rh pairs at 4.45 Å, all at 5.67 Å and all at 6.31 Å)", "energy_meV_per_magnetic_atom": -9.0}, {"order": "parallel spins", "energy_meV_per_magnetic_atom": 0}, {"order": "spins opposed in none of the Rh–Rh pairs at 4.45 Å, all at 5.67 Å and none at 6.31 Å", "energy_meV_per_magnetic_atom": 1.6}, {"order": "spins opposed in none of the Rh–Rh pairs at 4.45 Å, none at 5.67 Å and all at 6.31 Å", "energy_meV_per_magnetic_atom": 3.5}, {"order": "spins opposed in all of the Rh–Rh pairs at 4.45 Å, half at 5.67 Å and all at 6.31 Å", "energy_meV_per_magnetic_atom": 28}]}, "ground_state": {"method": "r²SCAN", "program": "dft", "energy_above_hull_meV_per_atom": 76}, "notes_on_the_results": {"notes": ["By their coarse meshes of k-points, the list's energies can be several meV off.", "Spins are parallel out to 4.45 Å, and opposed in all of the Rh–Rh pairs at 5.67 Å and in all at 6.31 Å. The pairs that O bridges at over 140° are Rh–O–Rh at 4.45 Å (180°), all parallel.", "This is the lowest state found from seven collinear starts. The list's distances and energies, per Rh, are from rougher runs with fewer k-points, on the structure relaxed from parallel spins. With the full k-points, and relaxed only where that promised a gain, this state lies 9.7 meV per Rh below parallel spins. Relaxing this order promised next to no gain, so its structure is the one to which the parallel start relaxed. The list leaves out further states, from +49 up.", "The ground state leaves out spin–orbit coupling, which is strong on Rh, and can change or remove the moments, and with them the order and any gap."]}}